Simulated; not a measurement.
{"reaction": "Mn(Me-amd)2 + H2O → Mn(OH)(Me-amd) + HMe-amd", "what": "Exchange of Me-amd in bis(N,N'-dimethylacetamidinato)manganese with H2O, in the gas", "ligands": {"Me-amd": "N,N'-dimethylacetamidinato", "OH": "hydroxo"}, "about": "Each species is calculated as one uncharged molecule in vacuum, in its lowest form found, whatever its form in a real solid, liquid or vapour. Molecules are chosen to fill series, and some have never been made.", "series": ["Exchange of Me-amd in M(Me-amd)2 with H2O, in the gas", "Exchange of X in MnX2 with H2O, in the gas"], "method": {"program": "The DFT code, in Gaussian basis sets, with all electrons and scalar relativity (X2C).", "structures": "Shapes, conformers and spins were searched with the learned potential OrbMol-v2. The lowest few of each spin were then relaxed in PBE0-D3(BJ), which also gave the harmonic vibrations. That used x2c-TZVPPall on C and H, and the energies' basis on other atoms.", "energies": "Single points on those structures, each with a search for lower electronic states, in x2c-TZVPPall (quadruple zeta from K on) with added diffuse functions, and with no counterpoise correction. Open shells are unrestricted, and so is a singlet where that lowers it. Each species has the spin that is lowest in ωB97M-V, which is the main method. ωB97M(2) is a double hybrid. Its second-order term can fail badly for a partly filled d shell, above all in the first row.", "CCSD(T)": "On restricted Hartree–Fock orbitals, in x2c-TZVPPall, plus MP2's change on going to x2c-QZVPPall with added diffuse functions. Hf to Hg instead have cc-pwCVTZ-PP and cc-pwCVQZ-PP, with core potentials. The valence is correlated, with any shells just under it, and the rest is frozen. It isn't extrapolated to a complete basis.", "thermal_terms": "An ideal gas at 1 bar, of rigid rotors with PBE0-D3(BJ)'s unscaled harmonic vibrations. The entropy of modes under about 100 cm⁻¹ is damped by Grimme's formula. Only one conformer counts, so entropies and free energies of floppy molecules are rough. All the methods share these terms, and the spin–orbit shift.", "charges_and_bond_orders": "Intrinsic charges and spin populations come from the DFT code's own form of intrinsic atomic orbitals, and bond orders are Wiberg–Mayer indices in similar orbitals.", "spin_orbit_coupling": "Only degenerate radicals' first-order lowering is counted, from their PBE0 orbitals, or for a free atom from the DFT code's built-in PBE atom."}, "check_against_measurements": "This reaction counts as unchecked, as the check had too few cases like it. On 30 measured exchange enthalpies (nearly all the mean, per ligand, of replacing all of a centre's halides, methyls or hydrides with HF or water), ωB97M-V is off by a mean of 5 kJ/mol (11%), and passes the marks that were set beforehand.", "check_of_the_search": "Of 139 random reactions that were searched again, with 2.5 times the effort and other random starts, 0 of 263 species and 2 of 32 saddles came out over 4 kJ/mol lower. The largest fall in a barrier was 41 kJ/mol (13%). The reaction enthalpies moved by a mean of 0.1 kJ/mol (0.04%). That leaves out 1 whose repeat hadn't ended.", "products_less_reactants": {"enthalpy_at_298_K_kJ_per_mol": {"ωB97M-V": 41.8, "PBE0-D3(BJ)": 42.5, "r²SCAN-D4": 38.1, "ωB97M(2)": 44.3, "CCSD(T)": 51.5}, "agreement": "The 5 values agree on its sign. They span 13 kJ/mol, or 32% of ωB97M-V's.", "its_parts_kJ_per_mol": {"ωB97M-V electronic energy": 39.6, "spin–orbit shift": 0.0, "PBE0-D3(BJ) zero-point energy": 6.3, "heating to 298 K": -4.2}, "PBE0-D3(BJ)_entropy_at_298_K_J_per_mol_K": 48, "ωB97M-V_Gibbs_energy_at_1_bar_kJ_per_mol": {"298 K": 27, "500 K": 16, "700 K": 3}, "D3(BJ)_dispersion's_part_of_PBE0's_value_kJ_per_mol": 8.6}, "barrier": {"path": "One step, in the reactant's spin, in which one molecule of the co-reactant binds to the centre, and passes a hydrogen to the leaving ligand's donor atom. No other mechanism was searched, and one may be faster. Any complex of the two reactants isn't calculated here. Where a Lewis acid meets a base such as NH3 or H2O, the barrier from their complex can be higher by 100 kJ/mol or more.", "no_result": "In 32 tries the learned potential OrbMol-v2 found no saddle point that joins these reactants and products. That doesn't show that there is none."}, "species": [{"species": "Mn(Me-amd)2", "name": "bis(N,N'-dimethylacetamidinato)manganese", "formula": "C8H18MnN4", "spin": "sextet", "⟨S²⟩_in_ωB97M-V": 8.755, "spins_tried": ["doublet", "quartet", "sextet"], "starts_relaxed": {"by the learned potential": 46, "by DFT, until clearly higher": 4}, "in_PBE0-D3(BJ)": {"bonds_to_the_centre": [{"ligand": "Me-amd", "count": 2, "binds": "by 2 of its 2 possible donor atoms", "distances_Å": {"Mn–N": [2.104, 2.109]}, "sum_of_those_bonds'_orders": 0.62, "ligand's_intrinsic_charge_e": -0.64}], "angles_degrees": {"N–Mn–N": [64, 136, 137]}, "centre's_charge_e": {"intrinsic": 1.29, "Bader": 1.41}, "centre's_intrinsic_spin_population": 4.76, "dipole_moment_D": 0.01, "highest_filled_level_eV": -5.26, "orbital_gap_eV": 4.85, "zero_point_energy_kJ_per_mol": 685.8, "entropy_at_298_K_J_per_mol_K": 581, "strongest_harmonic_infrared_bands_[cm⁻¹,km/mol]": [[404, 129], [1259, 180], [1432, 318], [1589, 980], [2979, 474]], "atoms_Å": "Mn 0.000 0.000 0.000; C -1.887 -2.755 0.653; N -1.442 -1.391 0.642; C -2.123 -0.441 1.268; C -3.387 -0.736 2.014; N -1.582 0.763 1.167; C -2.170 1.922 1.777; H -1.937 -3.183 1.663; H -2.877 -2.887 0.196; H -1.188 -3.365 0.081; H -3.814 0.154 2.469; H -4.126 -1.173 1.338; H -3.198 -1.474 2.796; H -2.236 1.848 2.870; H -3.176 2.145 1.398; H -1.549 2.791 1.556; C 0.725 0.836 -3.215; N 0.916 0.512 -1.829; C 2.117 0.457 -1.273; C 3.396 0.721 -2.006; N 2.100 0.139 0.014; C 3.314 0.036 0.770; H 1.208 0.122 -3.895; H 1.087 1.839 -3.477; H -0.341 0.815 -3.439; H 4.036 -0.163 -1.971; H 3.228 0.989 -3.046; H 3.946 1.530 -1.519; H 3.075 -0.243 1.796; H 3.874 0.980 0.815; H 3.999 -0.729 0.380"}}, {"species": "H2O", "name": "water", "formula": "H2O", "smiles": "O", "spin": "singlet"}, {"species": "Mn(OH)(Me-amd)", "name": "(N,N'-dimethylacetamidinato)(hydroxo)manganese", "formula": "C4H10MnN2O", "spin": "sextet", "⟨S²⟩_in_ωB97M-V": 8.757, "spins_tried": ["doublet", "quartet", "sextet"], "starts_relaxed": {"by the learned potential": 46, "by DFT, until clearly higher": 5}, "in_PBE0-D3(BJ)": {"bonds_to_the_centre": [{"ligand": "OH", "count": 1, "distances_Å": {"Mn–O": 1.85}, "bond_order": 0.6, "relaxed_force_constant_N_per_m": 284, "ligand's_intrinsic_charge_e": -0.68}, {"ligand": "Me-amd", "count": 1, "binds": "by 2 of its 2 possible donor atoms", "distances_Å": {"Mn–N": [2.078, 2.103]}, "sum_of_those_bonds'_orders": 0.65, "ligand's_intrinsic_charge_e": -0.62}], "angles_degrees": {"N–Mn–N": [64], "N–Mn–O": [140, 156]}, "centre's_charge_e": {"intrinsic": 1.3, "Bader": 1.4}, "centre's_intrinsic_spin_population": 4.79, "dipole_moment_D": 3.72, "highest_filled_level_eV": -5.81, "orbital_gap_eV": 4.83, "zero_point_energy_kJ_per_mol": 376.2, "entropy_at_298_K_J_per_mol_K": 458, "strongest_harmonic_infrared_bands_[cm⁻¹,km/mol]": [[551, 159], [647, 131], [1434, 165], [1586, 456], [2990, 207]], "atoms_Å": "Mn 0.000 0.000 0.000; O -1.620 -0.792 -0.413; H -2.159 -1.298 0.191; C 1.954 1.804 -2.115; N 1.500 1.155 -0.916; C 2.187 1.184 0.214; C 3.499 1.882 0.387; N 1.604 0.527 1.212; C 2.208 0.455 2.512; H 2.063 2.889 -1.998; H 1.221 1.639 -2.904; H 2.911 1.409 -2.478; H 4.261 1.169 0.709; H 3.833 2.362 -0.529; H 3.420 2.637 1.172; H 2.343 1.442 2.975; H 1.566 -0.125 3.175; H 3.190 -0.037 2.501"}}, {"species": "HMe-amd", "name": "N,N'-dimethylacetamidine", "formula": "C4H10N2", "smiles": "CN=C(C)NC", "spin": "singlet"}], "run_times": ["search over shapes, conformers and spins, with the learned potential OrbMol-v2, 4 runs (3 to 31 atoms): 13 to 316 s each on 4 vCPUs (AMD EPYC, Intel Xeon).", "PBE0-D3(BJ) relaxations and vibrations, in the DFT code (31 atoms): 1,337 s on 16 vCPUs (AMD EPYC).", "single points in four functionals, with PBE0's charges and bond orders, in the DFT code (31 atoms): 217 s on 16 vCPUs (AMD EPYC).", "PBE0-D3(BJ) relaxations and vibrations, in the DFT code, 2 runs (3 to 16 atoms): 7 to 44 s each on 4 vCPUs (AMD EPYC).", "single points in four functionals, with PBE0's charges and bond orders, in the DFT code, 2 runs (3 to 16 atoms): 13 to 51 s each on 4 vCPUs (AMD EPYC).", "PBE0-D3(BJ) relaxations and vibrations, in the DFT code (18 atoms): 1,299 s on 8 vCPUs (AMD EPYC).", "single points in four functionals, with PBE0's charges and bond orders, in the DFT code (18 atoms): 171 s on 8 vCPUs (AMD EPYC).", "CCSD(T) in a triple-zeta basis, and MP2 in a quadruple-zeta one, in the DFT code (31 atoms): 230 s on one H200.", "CCSD(T) in a triple-zeta basis, and MP2 in a quadruple-zeta one, in the DFT code (3 atoms): 3 s on 4 vCPUs (AMD EPYC).", "CCSD(T) in a triple-zeta basis, and MP2 in a quadruple-zeta one, in the DFT code, in which at least one calculation stopped for want of memory (18 atoms): 173 s on 16 vCPUs (AMD EPYC).", "CCSD(T) in a triple-zeta basis, and MP2 in a quadruple-zeta one, in the DFT code (18 atoms): 1,861 s on 32 vCPUs (AMD EPYC).", "CCSD(T) in a triple-zeta basis, and MP2 in a quadruple-zeta one, in the DFT code (16 atoms): 42 s on 16 vCPUs (AMD EPYC).", "search for the saddle point, with the learned potential OrbMol-v2 (34 atoms): 756 s on 4 vCPUs (Intel Xeon)."]}